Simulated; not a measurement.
{"material": "amorphous Y₀.₇P₀.₃O₁.₈ on monolayer WSe₂", "family": "amorphous insulators on monolayer channels", "design": {"channel": "WSe2", "host": "Y", "guest": "P", "share": 0.3, "nitrogen": 0}, "what": "one periodic stack of amorphous Y₀.₇P₀.₃O₁.₈ and monolayer WSe₂, with two interfaces", "formula": "W12Y31H8O83P13Se24", "method": "A stack is periodic, with one perfect trigonal prismatic sheet of 12 formula units between the two faces of a film of the insulator. The film was melted and quenched alone by the learned potential PET-MAD, with every mass set to 25 u, and four hydrogens on each face, which extra anions balance (two H₂O in an oxide). Restraints kept it within 21 Å, the anions apart, and each hydrogen on an anion near its face. That potential, with D3's dispersion, laid the sheet on the film and set the stack's height. Then r²SCAN+rVV10 relaxed its atoms for up to about eight steps at Γ, and r²SCAN at one other k-point lined up the sheet and the film's middle by the potentials at their atoms. The insulator's edges are medians over 6 cells of the glass alone, which PET-MAD quenched and r²SCAN relaxed. They are from PBE0 with 1/ε∞ of exact exchange, in one snapshot of PET-MAD's zero-point and 300 K vibrations. The sheet is cut from the 2H crystal, as r²SCAN+rVV10 relaxes that. Its edges are the free sheet's in HSE06, each moved as spin–orbit coupling moves r²SCAN's. The code is our DFT code, but for the crystal, the spin–orbit shifts and the glass's ε∞, which are VASP's.", "check_against_measurements": {"summary": "This method failed its check, against 20 barriers for holes by photoemission on MoS₂ and WS₂ of one or more layers. A change of insulator was 1.31 eV off (root mean square), where 0.5 was allowed and predicting no change gives 1.28. The values were 1.0 eV off, and the worst, one each of TiO₂ and ZnO, 2.5 eV. Three changes of channel on silica were 0.95 eV off, against 0.57. Six conduction edges by internal photoemission were from 0.4 eV too low to 1.4 eV too high. These figures are from before hydrogen was tethered to the anions in the melt. The channel's gap, which the barrier for electrons subtracts, is unchecked, as are the density, the permittivity and the bonds.", "properties": {}}, "caveats": ["The barriers rest on the dipoles of the film's faces, which the potential and the assumed amount of hydrogen set, and the standard errors leave that out. The potential feels no long-range field, and nothing keeps a film unpolarised. So a stack's barriers are for the film's middle, between faces whose own can differ by 2 eV. An insulator that is grown on a sheet may meet it quite differently, and its screening of the sheet's gap isn't included.", "A stack has a gap if r²SCAN gives it over 0.3 eV at its one k-point. The others are averaged in, and the mean is unsound if they are the majority.", "By our own rule, a cell is partly crystallised if its cations' strongest Bragg peak is over half a perfect crystal's. Glassy ones have 0.15 to 0.4 of it, and some lie between.", "The hybrid's gaps of these glasses can miss those of real films by about 2 eV either way. Silica's is 9.9 eV against a measured 8.9 (Afanas'ev and Stesmans, 2000).", "The quick quench leaves defects in some films, such as molecules of water, or silicon with under four anions."], "this_stack": {"electron_barrier_ev": 2.425, "hole_barrier_ev": 2.872, "r2scan_gap_at_one_k_point_ev": 2.268}, "mean_of_all_stacks": {"electron_barrier_ev": 3.003, "hole_barrier_ev": 2.295, "percent_with_a_gap": 81.25}, "partly_crystallised": false, "strongest_bragg_peak_of_the_cations": 0.196, "closest_pair_across_without_hydrogen": {"atoms": "Se–O", "angstrom": 2.92}, "hydrogens_on_no_anion": 0, "oxygens_with_two_or_more_hydrogens": 1, "quench_ps": 14.4, "structure_from_learned_potential": {"lattice_angstrom": [[11.424, 0.0, 0.0], [-5.712, 9.894, 0.0], [0.0, 0.0, 25.82]], "sites_fractional": [["W", 0.1675, 0.6805, 0.053], ["Se", 0.8343, 0.3478, 0.9886], ["Se", 0.8349, 0.3474, 0.1172], ["W", 0.3341, 0.0142, 0.0528], ["Se", 0.0012, 0.6802, 0.9883], ["Se", 0.0015, 0.682, 0.1174], ["W", 0.1675, 0.182, 0.0513], ["Se", 0.8339, 0.8469, 0.9877], ["Se", 0.8348, 0.8477, 0.117], ["W", 0.335, 0.5145, 0.0526], ["Se", 0.0002, 0.1811, 0.9874], ["Se", 0.0017, 0.1807, 0.1165], ["W", 0.5014, 0.8469, 0.0531], ["Se", 0.1683, 0.5148, 0.9883], ["Se", 0.1684, 0.5142, 0.1167], ["W", 0.5009, 0.3479, 0.053], ["Se", 0.1685, 0.014, 0.9875], ["Se", 0.1666, 0.0166, 0.1152], ["W", 0.6679, 0.6809, 0.0529], ["Se", 0.3361, 0.3488, 0.9877], ["Se", 0.3328, 0.3468, 0.1168], ["W", 0.8353, 0.0138, 0.0525], ["Se", 0.5018, 0.6812, 0.9884], ["Se", 0.5011, 0.6806, 0.1176], ["W", 0.6683, 0.1812, 0.053], ["Se", 0.3347, 0.8468, 0.9891], ["Se", 0.3343, 0.8478, 0.1175], ["W", 0.8346, 0.5144, 0.0531], ["Se", 0.5017, 0.181, 0.9889], ["Se", 0.5008, 0.1805, 0.1174], ["W", 0.0005, 0.8475, 0.0522], ["Se", 0.6682, 0.5142, 0.9889], ["Se", 0.6679, 0.5143, 0.1176], ["W", 0.0014, 0.3476, 0.0526], ["Se", 0.6684, 0.0139, 0.9889], ["Se", 0.6687, 0.0143, 0.1171], ["O", 0.4621, 0.9916, 0.4662], ["O", 0.0756, 0.9493, 0.5767], ["Y", 0.5881, 0.8868, 0.4618], ["O", 0.1029, 0.5723, 0.2659], ["O", 0.8968, 0.1537, 0.8406], ["Y", 0.9838, 0.7865, 0.3771], ["O", 0.688, 0.1756, 0.7903], ["Y", 0.8938, 0.8979, 0.6852], ["O", 0.3146, 0.5478, 0.3438], ["O", 0.5432, 0.8939, 0.3826], ["Y", 0.6316, 0.7237, 0.7829], ["O", 0.9214, 0.3208, 0.3977], ["O", 0.3629, 0.0901, 0.5273], ["O", 0.1846, 0.772, 0.7398], ["O", 0.7537, 0.8992, 0.5254], ["O", 0.9685, 0.9236, 0.2411], ["O", 0.6809, 0.1762, 0.3707], ["Y", 0.8484, 0.4716, 0.6705], ["O", 0.1997, 0.7458, 0.3498], ["O", 0.3166, 0.0925, 0.389], ["O", 0.0134, 0.3519, 0.2126], ["O", 0.1653, 0.4845, 0.4783], ["O", 0.5823, 0.5872, 0.3808], ["O", 0.1007, 0.861, 0.3018], ["O", 0.3148, 0.3427, 0.3104], ["P", 0.1944, 0.6366, 0.476], ["Y", 0.1785, 0.2215, 0.734], ["Y", 0.0889, 0.1933, 0.3369], ["P", 0.1184, 0.9585, 0.258], ["O", 0.5767, 0.3397, 0.2539], ["Y", 0.68, 0.1545, 0.6204], ["Y", 0.9418, 0.9736, 0.8153], ["O", 0.5705, 0.5086, 0.7963], ["O", 0.7692, 0.3688, 0.5996], ["O", 0.1592, 0.1428, 0.8165], ["Y", 0.229, 0.1396, 0.4576], ["O", 0.9023, 0.6773, 0.543], ["O", 0.2793, 0.5135, 0.6498], ["Y", 0.723, 0.3728, 0.4138], ["O", 0.7862, 0.0972, 0.4396], ["O", 0.7835, 0.2608, 0.6918], ["Y", 0.6153, 0.9825, 0.3065], ["Y", 0.6528, 0.5207, 0.3089], ["O", 0.5404, 0.441, 0.5639], ["O", 0.4116, 0.7468, 0.6938], ["P", 0.4974, 0.1121, 0.5035], ["P", 0.3516, 0.4881, 0.2974], ["O", 0.5016, 0.9905, 0.8923], ["Y", 0.1819, 0.5739, 0.7098], ["O", 0.7507, 0.9037, 0.273], ["O", 0.1248, 0.3756, 0.7434], ["O", 0.654, 0.8347, 0.7022], ["O", 0.9498, 0.9591, 0.3361], ["Y", 0.6551, 0.0172, 0.8414], ["O", 0.4186, 0.3082, 0.7379], ["P", 0.8074, 0.1722, 0.3871], ["P", 0.72, 0.886, 0.5842], ["O", 0.4947, 0.5687, 0.2776], ["O", 0.0954, 0.9274, 0.7332], ["O", 0.6658, 0.4269, 0.7253], ["O", 0.8497, 0.1123, 0.3436], ["O", 0.9231, 0.7048, 0.6727], ["O", 0.4578, 0.8124, 0.2571], ["P", 0.5408, 0.8691, 0.7154], ["Y", 0.1697, 0.5042, 0.5823], ["O", 0.5064, 0.1728, 0.6459], ["Y", 0.5588, 0.1857, 0.7298], ["Y", 0.9652, 0.6974, 0.7618], ["O", 0.572, 0.8473, 0.5914], ["O", 0.2323, 0.9116, 0.6587], ["O", 0.819, 0.7326, 0.3018], ["Y", 0.4095, 0.1896, 0.317], ["O", 0.8328, 0.7908, 0.7591], ["Y", 0.0544, 0.5351, 0.358], ["O", 0.5741, 0.3504, 0.3567], ["O", 0.3831, 0.5312, 0.5561], ["P", 0.6603, 0.6395, 0.432], ["O", 0.1511, 0.1332, 0.6574], ["O", 0.9948, 0.8059, 0.8379], ["O", 0.9657, 0.5043, 0.746], ["Y", 0.3495, 0.5021, 0.4268], ["Y", 0.9583, 0.281, 0.4859], ["O", 0.7131, 0.1799, 0.2501], ["Y", 0.0545, 0.7528, 0.6029], ["O", 0.5935, 0.102, 0.5419], ["O", 0.1883, 0.68, 0.5318], ["P", 0.4021, 0.4086, 0.5443], ["O", 0.6841, 0.5308, 0.4566], ["Y", 0.2618, 0.8039, 0.2692], ["O", 0.3787, 0.3753, 0.4853], ["O", 0.9466, 0.0773, 0.7406], ["O", 0.8417, 0.3831, 0.4853], ["Y", 0.7449, 0.4658, 0.5344], ["O", 0.8742, 0.5554, 0.3622], ["O", 0.0144, 0.3046, 0.5665], ["Y", 0.3139, 0.1107, 0.6136], ["P", 0.2205, 0.9137, 0.7187], ["O", 0.1955, 0.9304, 0.2171], ["O", 0.2574, 0.4802, 0.2487], ["O", 0.5703, 0.0025, 0.6929], ["P", 0.8613, 0.8789, 0.2896], ["O", 0.7425, 0.7782, 0.6108], ["O", 0.0596, 0.3632, 0.3082], ["O", 0.2893, 0.2801, 0.5716], ["O", 0.5643, 0.6716, 0.4637], ["O", 0.7283, 0.87, 0.8416], ["O", 0.8209, 0.0239, 0.611], ["O", 0.0404, 0.1091, 0.5007], ["O", 0.0694, 0.5735, 0.6378], ["O", 0.3459, 0.0254, 0.7439], ["O", 0.5314, 0.8624, 0.7754], ["O", 0.1882, 0.1046, 0.2773], ["O", 0.5624, 0.247, 0.475], ["P", 0.5467, 0.4481, 0.7417], ["O", 0.0834, 0.9145, 0.4428], ["Y", 0.4926, 0.6408, 0.6378], ["O", 0.8003, 0.7685, 0.4264], ["Y", 0.9406, 0.8698, 0.5052], ["O", 0.0929, 0.6402, 0.4393], ["Y", 0.3564, 0.9189, 0.3905], ["P", 0.0992, 0.4372, 0.2553], ["O", 0.4207, 0.9981, 0.308], ["O", 0.3398, 0.7103, 0.4525], ["O", 0.5415, 0.5546, 0.7061], ["O", 0.1844, 0.2781, 0.4082], ["Y", 0.9012, 0.2679, 0.7589], ["Y", 0.0552, 0.1429, 0.5846], ["H", 0.4809, 0.7443, 0.2483], ["H", 0.5565, 0.3451, 0.218], ["H", 0.6757, 0.2407, 0.2486], ["H", 0.8054, 0.2297, 0.237], ["H", 0.953, 0.2071, 0.8689], ["H", 0.4426, 0.027, 0.8951], ["H", 0.039, 0.8027, 0.8691], ["H", 0.2332, 0.1314, 0.8277]]}, "structure_after_r2scan": {"lattice_angstrom": [[11.424, 0.0, 0.0], [-5.712, 9.894, 0.0], [0.0, 0.0, 25.82]], "sites_fractional": [["W", 0.1712, 0.6926, 0.0465], ["Se", 0.8381, 0.3594, 0.9811], ["Se", 0.8378, 0.359, 0.1107], ["W", 0.3378, 0.0256, 0.0459], ["Se", 0.005, 0.6924, 0.9814], ["Se", 0.004, 0.6929, 0.1109], ["W", 0.1717, 0.1936, 0.045], ["Se", 0.8384, 0.8593, 0.9807], ["Se", 0.8381, 0.8593, 0.1105], ["W", 0.3386, 0.5265, 0.0457], ["Se", 0.0045, 0.1932, 0.9808], ["Se", 0.0054, 0.1925, 0.1103], ["W", 0.5042, 0.8591, 0.0457], ["Se", 0.1712, 0.5265, 0.9814], ["Se", 0.172, 0.5259, 0.1106], ["W", 0.5045, 0.3592, 0.0459], ["Se", 0.1715, 0.0258, 0.9807], ["Se", 0.1708, 0.0278, 0.1096], ["W", 0.6715, 0.6932, 0.0456], ["Se", 0.3392, 0.3603, 0.9808], ["Se", 0.3375, 0.3593, 0.1104], ["W", 0.839, 0.0259, 0.0457], ["Se", 0.5048, 0.6931, 0.9808], ["Se", 0.5048, 0.6929, 0.1105], ["W", 0.6713, 0.1928, 0.0457], ["Se", 0.3363, 0.8578, 0.9816], ["Se", 0.3383, 0.8595, 0.111], ["W", 0.8378, 0.5257, 0.046], ["Se", 0.5043, 0.1926, 0.9813], ["Se", 0.5046, 0.1924, 0.1107], ["W", 0.0044, 0.8594, 0.0457], ["Se", 0.6713, 0.5258, 0.9812], ["Se", 0.6711, 0.5263, 0.1105], ["W", 0.0046, 0.3593, 0.0461], ["Se", 0.6724, 0.0259, 0.9814], ["Se", 0.6719, 0.026, 0.1103], ["O", 0.4597, 0.9859, 0.469], ["O", 0.0775, 0.9465, 0.5775], ["Y", 0.5886, 0.8842, 0.4639], ["O", 0.108, 0.5728, 0.268], ["O", 0.8949, 0.1526, 0.8434], ["Y", 0.9876, 0.7825, 0.3777], ["O", 0.6874, 0.1704, 0.7916], ["Y", 0.8935, 0.8947, 0.6888], ["O", 0.3114, 0.5437, 0.3458], ["O", 0.541, 0.8897, 0.3848], ["Y", 0.6312, 0.7209, 0.7863], ["O", 0.922, 0.3152, 0.399], ["O", 0.3667, 0.0874, 0.5312], ["O", 0.1844, 0.7694, 0.7426], ["O", 0.7554, 0.8965, 0.5277], ["O", 0.9667, 0.9214, 0.2425], ["O", 0.6792, 0.171, 0.3735], ["Y", 0.848, 0.4705, 0.6739], ["O", 0.1932, 0.7452, 0.3521], ["O", 0.3159, 0.0903, 0.3906], ["O", 0.021, 0.361, 0.2098], ["O", 0.1649, 0.4787, 0.481], ["O", 0.5831, 0.5836, 0.3824], ["O", 0.1027, 0.8626, 0.3022], ["O", 0.3149, 0.3402, 0.3134], ["P", 0.1925, 0.63, 0.4777], ["Y", 0.1759, 0.2166, 0.7364], ["Y", 0.0872, 0.1902, 0.3386], ["P", 0.1179, 0.9587, 0.2581], ["O", 0.5734, 0.3335, 0.2554], ["Y", 0.684, 0.1543, 0.6223], ["Y", 0.9405, 0.9719, 0.8192], ["O", 0.5646, 0.5037, 0.7978], ["O", 0.7705, 0.3687, 0.6023], ["O", 0.1565, 0.1437, 0.8192], ["Y", 0.2284, 0.1372, 0.4593], ["O", 0.9013, 0.6731, 0.545], ["O", 0.2777, 0.512, 0.6516], ["Y", 0.7238, 0.3691, 0.4153], ["O", 0.7871, 0.0912, 0.4407], ["O", 0.7841, 0.259, 0.6942], ["Y", 0.6125, 0.9764, 0.3083], ["Y", 0.6536, 0.5165, 0.3102], ["O", 0.5396, 0.4355, 0.5656], ["O", 0.4113, 0.7446, 0.6965], ["P", 0.4992, 0.1083, 0.5059], ["P", 0.3511, 0.485, 0.2995], ["O", 0.4929, 0.9986, 0.8899], ["Y", 0.1802, 0.5711, 0.7121], ["O", 0.7487, 0.8979, 0.2754], ["O", 0.1231, 0.3717, 0.7444], ["O", 0.6533, 0.8295, 0.705], ["O", 0.9503, 0.9567, 0.3378], ["Y", 0.6542, 0.0172, 0.8448], ["O", 0.4155, 0.304, 0.7388], ["P", 0.8066, 0.1671, 0.3885], ["P", 0.7207, 0.8829, 0.5864], ["O", 0.4946, 0.5656, 0.2804], ["O", 0.0954, 0.9248, 0.7361], ["O", 0.6634, 0.4219, 0.7283], ["O", 0.8465, 0.1073, 0.3444], ["O", 0.923, 0.7029, 0.676], ["O", 0.4536, 0.8083, 0.2588], ["P", 0.5415, 0.8663, 0.7181], ["Y", 0.1668, 0.4997, 0.5842], ["O", 0.5074, 0.1678, 0.6473], ["Y", 0.5597, 0.1821, 0.7314], ["Y", 0.9665, 0.6968, 0.7661], ["O", 0.5717, 0.8413, 0.5931], ["O", 0.2296, 0.9072, 0.661], ["O", 0.8215, 0.7294, 0.3035], ["Y", 0.4079, 0.1865, 0.3185], ["O", 0.833, 0.7879, 0.7627], ["Y", 0.0558, 0.5307, 0.3589], ["O", 0.5746, 0.3465, 0.3581], ["O", 0.383, 0.5273, 0.5584], ["P", 0.661, 0.6353, 0.4336], ["O", 0.1459, 0.1253, 0.6598], ["O", 0.9958, 0.8067, 0.8416], ["O", 0.9659, 0.5029, 0.7488], ["Y", 0.3497, 0.4994, 0.429], ["Y", 0.9584, 0.2747, 0.4875], ["O", 0.703, 0.1753, 0.2526], ["Y", 0.0517, 0.749, 0.6056], ["O", 0.599, 0.0996, 0.5428], ["O", 0.1876, 0.6757, 0.5331], ["P", 0.4015, 0.4045, 0.5466], ["O", 0.6822, 0.525, 0.4583], ["Y", 0.26, 0.8046, 0.2711], ["O", 0.3769, 0.3708, 0.4877], ["O", 0.9457, 0.0736, 0.7436], ["O", 0.8415, 0.3774, 0.4872], ["Y", 0.7449, 0.4612, 0.5362], ["O", 0.8748, 0.5501, 0.3633], ["O", 0.012, 0.2991, 0.5686], ["Y", 0.3136, 0.1071, 0.6163], ["P", 0.2196, 0.9104, 0.721], ["O", 0.194, 0.9309, 0.2167], ["O", 0.2587, 0.4763, 0.2506], ["O", 0.5735, 0.9996, 0.6947], ["P", 0.8611, 0.8753, 0.2915], ["O", 0.7464, 0.7779, 0.6136], ["O", 0.055, 0.3569, 0.3069], ["O", 0.2884, 0.2767, 0.5744], ["O", 0.5655, 0.6684, 0.4654], ["O", 0.727, 0.8691, 0.8439], ["O", 0.8191, 0.022, 0.613], ["O", 0.0405, 0.1062, 0.5023], ["O", 0.0678, 0.5707, 0.64], ["O", 0.3462, 0.0231, 0.745], ["O", 0.5322, 0.8612, 0.7779], ["O", 0.187, 0.1046, 0.2777], ["O", 0.5616, 0.2419, 0.4766], ["P", 0.5437, 0.4436, 0.7432], ["O", 0.0846, 0.9109, 0.4441], ["Y", 0.491, 0.6384, 0.6402], ["O", 0.8018, 0.7627, 0.4281], ["Y", 0.942, 0.866, 0.5067], ["O", 0.0901, 0.631, 0.4409], ["Y", 0.3553, 0.917, 0.3927], ["P", 0.101, 0.4368, 0.255], ["O", 0.4199, 0.9948, 0.3107], ["O", 0.3372, 0.7038, 0.4536], ["O", 0.5413, 0.5499, 0.7069], ["O", 0.1825, 0.2754, 0.4101], ["Y", 0.9007, 0.2644, 0.7616], ["Y", 0.0538, 0.1378, 0.5866], ["H", 0.4767, 0.7414, 0.248], ["H", 0.5515, 0.3364, 0.2195], ["H", 0.6652, 0.2361, 0.251], ["H", 0.7927, 0.2235, 0.2374], ["H", 0.9543, 0.2077, 0.8707], ["H", 0.4197, 0.0146, 0.8828], ["H", 0.0414, 0.8046, 0.8725], ["H", 0.2336, 0.1465, 0.8353]]}, "definitions": "The barrier for holes is the channel's valence edge less the insulator's, and that for electrons is the insulator's conduction edge less the channel's. By our own rule, the glass's valence edge passes over one filled level for every 20 anions, which in oxides usually puts it 0.2 to 0.7 eV under the highest, and with nitrogen can put it further. Its conduction edge passes over up to as many empty levels that are spread over fewer than ten atoms.", "run_times": ["r²SCAN and HSE06 on the channel in our DFT code, 2 runs (3 to 12 atoms): 24 to 45 s each on 16 vCPUs (AMD EPYC, Intel Xeon).", "melt, quench and vibrations of the glass with PET-MAD, 6 runs (101 atoms): 1,452 to 2,289 s each on 4 vCPUs (AMD EPYC).", "r²SCAN relaxation of the glass in our DFT code, 6 runs (101 atoms): 129 to 437 s each on 16 vCPUs (AMD EPYC).", "levels of the glass in our DFT code, once with HSE06 and twice with dielectric-dependent PBE0, 6 runs (101 atoms): 184 to 382 s each on 16 vCPUs (AMD EPYC).", "melt and quench of the film with PET-MAD, 16 runs (135 atoms): 2,142 to 3,860 s each on 4 vCPUs (AMD EPYC).", "relaxation of the sheet on the film with PET-MAD and D3, 16 runs (171 atoms): 523 to 756 s each on 4 vCPUs (AMD EPYC).", "r²SCAN+rVV10 relaxation of the stack in our DFT code, 16 runs (171 atoms): 76 to 296 s each on 16 vCPUs (AMD EPYC, Intel Xeon)."]}